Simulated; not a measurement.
{"formula": "Y8CoZn2", "space_group": "C2/m", "property": "Bader charges", "method": {"name": "r²SCAN, with Bader's analysis of the density", "program": "our DFT code", "known_error": "In our tests on over 100 crystals, our DFT code's and VASP's mean charges of an element differed by 0.01 e in the median, and by about 0.3 e at most, in perchlorates, where our DFT code's match a calculation with all the electrons."}, "notes": ["Sites are numbered by element in the order of the structure's list, and are given only where an element's atoms differ by 0.05 e or more.", "A Bader charge is not an oxidation state: in a salt it's usually smaller, and in an alloy it also counts how the atoms share the space.", "Our own script averages the atoms' charges, and gives any maximum of the density on a bond between two like atoms of a non-metal or metalloid to those atoms.", "Electrons between the atoms, as in an electride, count as an atom's unless the density has a maximum there.", "The remaining notes are on the crystal's structure and ground state.", "r²SCAN puts the magnetic metals Cr, Fe and Co too low in energy beside many of their compounds, so one that has been made can seem unstable, most of all where that element is among its competing phases.", "r²SCAN can give a metal moments that are too large, or that the real one lacks, and can choose the wrong order."], "values": {"mean_charges_e": {"Y": 1.03, "Co": -3.12, "Zn": -2.54}, "charges_of_unlike_sites_e": {"Y1": 0.83, "Y2": 1.18, "Y3": 1.06, "Y4": 1.03}, "mean_basin_volumes_Å3": {"Y": 22.2, "Co": 40.1, "Zn": 37.7}}, "structure": {"cell": {"a": 17.688, "b": 5.159, "c": 6.756, "beta": 107.89}, "sites": [["Y", "4i", 0.0895, 0, 0.4408], ["Y", "4i", 0.1625, 0, 0.9721], ["Y", "4i", 0.3014, 0, 0.6825], ["Y", "4i", 0.4724, 0, 0.2082], ["Co", "2a", 0, 0, 0], ["Zn", "4i", 0.317, 0, 0.2771]], "relaxed_in": "r²SCAN", "starting_structure": "a calculated one from the Alexandria database"}, "ground_state": {"method": "r²SCAN", "program": "our DFT code", "energy_above_hull_meV_per_atom": 36, "magnetic_order": "antiferromagnetic"}, "run_times": {"this_property": ["Our DFT code, r²SCAN single point with Bader charges (22 atoms, 160 k-points, spin-polarised): 3.2 min on 16 vCPUs (AMD EPYC)."]}}